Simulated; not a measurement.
{"material": "amorphous Ti₀.₇Ga₀.₃O₁.₈₅ on 4H-SiC", "family": "amorphous insulators on GaN and silicon carbide", "design": {"channel": "4H-SiC", "host": "Ti", "guest": "Ga", "share": 0.3, "nitrogen": 0}, "what": "one periodic stack of amorphous Ti₀.₇Ga₀.₃O₁.₈₅ and 4H-SiC(0001), with two interfaces", "formula": "Ga10Ti24C120H24O75Si120", "method": "Quenched from the melt with the learned potential PET-MAD, and partly relaxed in r²SCAN with the channel's inner planes held. The barriers use this stack's line-up, HSE06 edges for the channel, and dielectric-dependent PBE0 edges for the vibrating glass. The channel is two mirrored halves, whose backs are capped with hydrogen and face each other across a gap.", "check_against_measurements": {"summary": "Barriers for holes were compared with 18 photoemission values from three groups, mostly of simple oxides on GaN. A change of insulator within one group's values was 0.63 eV off, against 1.03 eV for predicting no change, but among the metal oxides alone it was hardly better than predicting no change. Barriers for electrons failed the same check (1.6 eV off, no better than no change), and oxynitrides, the interface's own dipole and the other properties are unchecked.", "properties": {"barrier for holes": {"bar": "missed, with an error in a change of 0.63 eV, where 0.5 was allowed and predicting no change gives 1.03", "least_change_taken_as_resolved": "0.65 eV"}}, "failed": {"barrier for electrons": "an error in a change of 1.63 eV, against a bar of 0.50 and 1.60 for predicting no change"}}, "known_limit": "Against 12 measured cases on GaN and SiC, ten of this method's conduction edges were within about 0.8 eV, as often high as low. MgO's was about 3 eV too low, and that of an oxide of Al and Ti 1.5 eV too high. So a change in the barrier for electrons between insulators was no better than predicting none.", "caveats": ["By our own rule, a cell is partly crystallised if its cations' strongest Bragg peak is over half a perfect crystal's. Glassy ones have 0.15 to 0.4 of it, and some lie between.", "The hybrid's gaps of these glasses can miss those of real films by about 2 eV either way. Silica's is 9.9 eV against a measured 8.9 (Afanas'ev and Stesmans, 2000), and MgO's barriers on GaN are 2.3 eV for holes and 0.1 for electrons, against a measured 1.2 and 2.8 (Supardan and colleagues, 2019)."], "quench_ps": 14.1, "partly_crystallised": false, "strongest_bragg_peak_of_the_cations": 0.31, "barriers_ev": {"electrons": -0.219, "holes": 2.102}, "r2scan_gap_at_one_k_point_ev": 0.979, "largest_force_left_ev_angstrom": 0.04, "structure_from_learned_potential": {"lattice_angstrom": [[9.228, 5.328, 0.0], [-9.228, 5.328, 0.0], [0.0, 0.0, 44.783]], "sites_fractional": [["Si", 0.0035, 0.5021, 0.6117], ["Si", 0.1684, 0.8325, 0.6126], ["Si", 0.003, 0.003, 0.6122], ["Si", 0.1709, 0.3349, 0.6123], ["Si", 0.3353, 0.6681, 0.6106], ["Si", 0.3314, 0.167, 0.6106], ["Si", 0.5027, 0.5063, 0.6125], ["Si", 0.6725, 0.8385, 0.6128], ["Si", 0.4962, 0.0011, 0.6138], ["Si", 0.6676, 0.3334, 0.6134], ["Si", 0.8319, 0.6654, 0.6129], ["Si", 0.8352, 0.1691, 0.6133], ["C", 0.1678, 0.6674, 0.5975], ["C", 0.3318, 1.0, 0.5976], ["C", 0.1666, 0.1686, 0.5972], ["C", 0.3352, 0.5007, 0.5975], ["C", 0.5032, 0.837, 0.599], ["C", 0.5023, 0.3363, 0.5992], ["C", 0.6686, 0.67, 0.5979], ["C", 0.8366, 0.0042, 0.5982], ["C", 0.6666, 0.167, 0.5992], ["C", 0.8341, 0.4991, 0.5985], ["C", 0.0007, 0.8332, 0.5991], ["C", 0.003, 0.3348, 0.5987], ["Si", 0.1665, 0.6667, 0.5556], ["Si", 0.333, 0.9997, 0.5558], ["Si", 0.1662, 0.167, 0.5555], ["Si", 0.3335, 0.4997, 0.5556], ["Si", 0.5011, 0.8345, 0.5563], ["Si", 0.5009, 0.3341, 0.5562], ["Si", 0.6669, 0.6674, 0.556], ["Si", 0.8337, 0.0008, 0.5561], ["Si", 0.6663, 0.1665, 0.5565], ["Si", 0.8331, 0.4995, 0.5561], ["Si", 1.0, 0.8333, 0.5564], ["Si", 0.0005, 0.3334, 0.5561], ["C", 0.1667, 0.5, 0.5418], ["C", 0.3333, 0.8333, 0.5418], ["C", 0.1667, 1.0, 0.5418], ["C", 0.3333, 0.3333, 0.5418], ["C", 0.5, 0.6667, 0.5418], ["C", 0.5, 0.1667, 0.5418], ["C", 0.6667, 0.5, 0.5418], ["C", 0.8333, 0.8333, 0.5418], ["C", 0.6667, 1.0, 0.5418], ["C", 0.8333, 0.3333, 0.5418], ["C", 0.0, 0.6667, 0.5418], ["C", 0.0, 0.1667, 0.5418], ["Si", 0.1667, 0.5, 0.4995], ["Si", 0.3333, 0.8333, 0.4995], ["Si", 0.1667, 1.0, 0.4995], ["Si", 0.3333, 0.3333, 0.4995], ["Si", 0.5, 0.6667, 0.4995], ["Si", 0.5, 0.1667, 0.4995], ["Si", 0.6667, 0.5, 0.4995], ["Si", 0.8333, 0.8333, 0.4995], ["Si", 0.6667, 1.0, 0.4995], ["Si", 0.8333, 0.3333, 0.4995], ["Si", 0.0, 0.6667, 0.4995], ["Si", 0.0, 0.1667, 0.4995], ["C", 0.1667, 0.6667, 0.4854], ["C", 0.3333, 0.0, 0.4854], ["C", 0.1667, 0.1667, 0.4854], ["C", 0.3333, 0.5, 0.4854], ["C", 0.5, 0.8333, 0.4854], ["C", 0.5, 0.3333, 0.4854], ["C", 0.6667, 0.6667, 0.4854], ["C", 0.8333, 0.0, 0.4854], ["C", 0.6667, 0.1667, 0.4854], ["C", 0.8333, 0.5, 0.4854], ["C", 0.0, 0.8333, 0.4854], ["C", 0.0, 0.3333, 0.4854], ["Si", 0.1667, 0.6667, 0.4432], ["Si", 0.3333, 0.0, 0.4432], ["Si", 0.1667, 0.1667, 0.4432], ["Si", 0.3333, 0.5, 0.4432], ["Si", 0.5, 0.8333, 0.4432], ["Si", 0.5, 0.3333, 0.4432], ["Si", 0.6667, 0.6667, 0.4432], ["Si", 0.8333, 0.0, 0.4432], ["Si", 0.6667, 0.1667, 0.4432], ["Si", 0.8333, 0.5, 0.4432], ["Si", 0.0, 0.8333, 0.4432], ["Si", 0.0, 0.3333, 0.4432], ["C", 1.0, 0.5, 0.4293], ["C", 0.1667, 0.8333, 0.4293], ["C", 0.0, 0.0, 0.4293], ["C", 0.1667, 0.3333, 0.4293], ["C", 0.3333, 0.6667, 0.4293], ["C", 0.3333, 0.1667, 0.4293], ["C", 0.5, 0.5, 0.4293], ["C", 0.6667, 0.8333, 0.4293], ["C", 0.5, 1.0, 0.4293], ["C", 0.6667, 0.3333, 0.4293], ["C", 0.8333, 0.6667, 0.4293], ["C", 0.8333, 0.1667, 0.4293], ["Si", 1.0, 0.5, 0.387], ["Si", 0.1667, 0.8333, 0.387], ["Si", 0.0, 0.0, 0.387], ["Si", 0.1667, 0.3333, 0.387], ["Si", 0.3333, 0.6667, 0.387], ["Si", 0.3333, 0.1667, 0.387], ["Si", 0.5, 0.5, 0.387], ["Si", 0.6667, 0.8333, 0.387], ["Si", 0.5, 1.0, 0.387], ["Si", 0.6667, 0.3333, 0.387], ["Si", 0.8333, 0.6667, 0.387], ["Si", 0.8333, 0.1667, 0.387], ["C", 0.1667, 0.6667, 0.373], ["C", 0.3333, 0.0, 0.373], ["C", 0.1667, 0.1667, 0.373], ["C", 0.3333, 0.5, 0.373], ["C", 0.5, 0.8333, 0.373], ["C", 0.5, 0.3333, 0.373], ["C", 0.6667, 0.6667, 0.373], ["C", 0.8333, 0.0, 0.373], ["C", 0.6667, 0.1667, 0.373], ["C", 0.8333, 0.5, 0.373], ["C", 0.0, 0.8333, 0.373], ["C", 0.0, 0.3333, 0.373], ["H", 0.1667, 0.6667, 0.3491], ["H", 0.3333, 0.0, 0.3491], ["H", 0.1667, 0.1667, 0.3491], ["H", 0.3333, 0.5, 0.3491], ["H", 0.5, 0.8333, 0.3491], ["H", 0.5, 0.3333, 0.3491], ["H", 0.6667, 0.6667, 0.3491], ["H", 0.8333, 0.0, 0.3491], ["H", 0.6667, 0.1667, 0.3491], ["H", 0.8333, 0.5, 0.3491], ["H", 0.0, 0.8333, 0.3491], ["H", 0.0, 0.3333, 0.3491], ["Si", 0.0052, 0.5047, 0.9994], ["Si", 0.1658, 0.8368, 0.0006], ["Si", 0.9983, 0.0009, 0.9995], ["Si", 0.1652, 0.3371, 0.9993], ["Si", 0.3351, 0.6747, 0.0002], ["Si", 0.3358, 0.173, 0.9985], ["Si", 0.5009, 0.501, 0.0012], ["Si", 0.6668, 0.8378, 0.0007], ["Si", 0.5031, 0.0041, 0.0006], ["Si", 0.6671, 0.3349, 0.0013], ["Si", 0.834, 0.668, 0.0012], ["Si", 0.8354, 0.1711, 0.0009], ["C", 0.168, 0.671, 0.0144], ["C", 0.3346, 0.0043, 0.013], ["C", 0.1665, 0.1688, 0.0127], ["C", 0.3336, 0.5042, 0.0131], ["C", 0.5013, 0.837, 0.0149], ["C", 0.5011, 0.3351, 0.0151], ["C", 0.6676, 0.6703, 0.014], ["C", 0.8345, 0.0034, 0.0142], ["C", 0.6683, 0.1696, 0.0147], ["C", 0.8355, 0.5014, 0.0137], ["C", 0.9999, 0.8364, 0.0146], ["C", 0.0006, 0.3371, 0.0145], ["Si", 0.1668, 0.6672, 0.0563], ["Si", 0.3335, 0.0009, 0.0557], ["Si", 0.1666, 0.167, 0.0555], ["Si", 0.333, 0.5006, 0.0558], ["Si", 0.5, 0.8338, 0.0566], ["Si", 0.4999, 0.3331, 0.0566], ["Si", 0.6668, 0.6673, 0.0563], ["Si", 0.8338, 0.0007, 0.0563], ["Si", 0.6669, 0.1671, 0.0566], ["Si", 0.8339, 0.5001, 0.0561], ["Si", 0.0001, 0.8341, 0.0564], ["Si", 0.0003, 0.3341, 0.0563], ["C", 0.1667, 0.5, 0.0702], ["C", 0.3333, 0.8333, 0.0702], ["C", 0.1667, 1.0, 0.0702], ["C", 0.3333, 0.3333, 0.0702], ["C", 0.5, 0.6667, 0.0702], ["C", 0.5, 0.1667, 0.0702], ["C", 0.6667, 0.5, 0.0702], ["C", 0.8333, 0.8333, 0.0702], ["C", 0.6667, 1.0, 0.0702], ["C", 0.8333, 0.3333, 0.0702], ["C", 0.0, 0.6667, 0.0702], ["C", 0.0, 0.1667, 0.0702], ["Si", 0.1667, 0.5, 0.1124], ["Si", 0.3333, 0.8333, 0.1124], ["Si", 0.1667, 1.0, 0.1124], ["Si", 0.3333, 0.3333, 0.1124], ["Si", 0.5, 0.6667, 0.1124], ["Si", 0.5, 0.1667, 0.1124], ["Si", 0.6667, 0.5, 0.1124], ["Si", 0.8333, 0.8333, 0.1124], ["Si", 0.6667, 1.0, 0.1124], ["Si", 0.8333, 0.3333, 0.1124], ["Si", 0.0, 0.6667, 0.1124], ["Si", 0.0, 0.1667, 0.1124], ["C", 0.1667, 0.6667, 0.1265], ["C", 0.3333, 0.0, 0.1265], ["C", 0.1667, 0.1667, 0.1265], ["C", 0.3333, 0.5, 0.1265], ["C", 0.5, 0.8333, 0.1265], ["C", 0.5, 0.3333, 0.1265], ["C", 0.6667, 0.6667, 0.1265], ["C", 0.8333, 0.0, 0.1265], ["C", 0.6667, 0.1667, 0.1265], ["C", 0.8333, 0.5, 0.1265], ["C", 0.0, 0.8333, 0.1265], ["C", 0.0, 0.3333, 0.1265], ["Si", 0.1667, 0.6667, 0.1687], ["Si", 0.3333, 0.0, 0.1687], ["Si", 0.1667, 0.1667, 0.1687], ["Si", 0.3333, 0.5, 0.1687], ["Si", 0.5, 0.8333, 0.1687], ["Si", 0.5, 0.3333, 0.1687], ["Si", 0.6667, 0.6667, 0.1687], ["Si", 0.8333, 0.0, 0.1687], ["Si", 0.6667, 0.1667, 0.1687], ["Si", 0.8333, 0.5, 0.1687], ["Si", 0.0, 0.8333, 0.1687], ["Si", 0.0, 0.3333, 0.1687], ["C", 1.0, 0.5, 0.1826], ["C", 0.1667, 0.8333, 0.1826], ["C", 0.0, 0.0, 0.1826], ["C", 0.1667, 0.3333, 0.1826], ["C", 0.3333, 0.6667, 0.1826], ["C", 0.3333, 0.1667, 0.1826], ["C", 0.5, 0.5, 0.1826], ["C", 0.6667, 0.8333, 0.1826], ["C", 0.5, 1.0, 0.1826], ["C", 0.6667, 0.3333, 0.1826], ["C", 0.8333, 0.6667, 0.1826], ["C", 0.8333, 0.1667, 0.1826], ["Si", 1.0, 0.5, 0.2249], ["Si", 0.1667, 0.8333, 0.2249], ["Si", 0.0, 0.0, 0.2249], ["Si", 0.1667, 0.3333, 0.2249], ["Si", 0.3333, 0.6667, 0.2249], ["Si", 0.3333, 0.1667, 0.2249], ["Si", 0.5, 0.5, 0.2249], ["Si", 0.6667, 0.8333, 0.2249], ["Si", 0.5, 1.0, 0.2249], ["Si", 0.6667, 0.3333, 0.2249], ["Si", 0.8333, 0.6667, 0.2249], ["Si", 0.8333, 0.1667, 0.2249], ["C", 0.1667, 0.6667, 0.239], ["C", 0.3333, 0.0, 0.239], ["C", 0.1667, 0.1667, 0.239], ["C", 0.3333, 0.5, 0.239], ["C", 0.5, 0.8333, 0.239], ["C", 0.5, 0.3333, 0.239], ["C", 0.6667, 0.6667, 0.239], ["C", 0.8333, 0.0, 0.239], ["C", 0.6667, 0.1667, 0.239], ["C", 0.8333, 0.5, 0.239], ["C", 0.0, 0.8333, 0.239], ["C", 0.0, 0.3333, 0.239], ["H", 0.1667, 0.6667, 0.2629], ["H", 0.3333, 0.0, 0.2629], ["H", 0.1667, 0.1667, 0.2629], ["H", 0.3333, 0.5, 0.2629], ["H", 0.5, 0.8333, 0.2629], ["H", 0.5, 0.3333, 0.2629], ["H", 0.6667, 0.6667, 0.2629], ["H", 0.8333, 0.0, 0.2629], ["H", 0.6667, 0.1667, 0.2629], ["H", 0.8333, 0.5, 0.2629], ["H", 0.0, 0.8333, 0.2629], ["H", 0.0, 0.3333, 0.2629], ["O", 0.8019, 0.7909, 0.6968], ["Ti", 0.6897, 0.1885, 0.9345], ["O", 0.7793, 0.4491, 0.7623], ["O", 0.6595, 0.3252, 0.964], ["O", 0.2331, 0.6483, 0.853], ["O", 0.6971, 0.8509, 0.6491], ["Ti", 0.3781, 0.8589, 0.8342], ["O", 0.1317, 0.2688, 0.8464], ["O", 0.9926, 0.1782, 0.9167], ["O", 0.3287, 0.5034, 0.7492], ["Ga", 0.1328, 0.0921, 0.8514], ["O", 0.8213, 0.6532, 0.6488], ["O", 0.5041, 0.5236, 0.6491], ["Ti", 0.2144, 0.2, 0.6767], ["O", 0.677, 0.0134, 0.9198], ["O", 0.3454, 0.8384, 0.9143], ["O", 0.0364, 0.7204, 0.9156], ["O", 0.1786, 0.5329, 0.9139], ["O", 0.4745, 0.0023, 0.6495], ["Ti", 0.476, 0.5186, 0.7278], ["Ti", 0.0448, 0.2162, 0.8002], ["O", 0.7636, 0.2797, 0.807], ["Ti", 0.0318, 0.3449, 0.9329], ["Ti", 0.2137, 0.4683, 0.8362], ["Ga", 0.5573, 0.2862, 0.6861], ["O", 0.6764, 0.3332, 0.651], ["O", 0.8918, 0.5976, 0.8175], ["Ti", 0.8663, 0.4122, 0.7315], ["O", 0.0276, 0.5131, 0.9631], ["O", 0.1493, 0.8297, 0.9641], ["O", 0.2388, 0.9916, 0.7625], ["O", 0.6954, 0.7456, 0.8104], ["O", 0.5517, 0.0885, 0.7592], ["Ti", 0.9672, 0.8013, 0.9392], ["O", 0.0328, 0.5105, 0.7565], ["O", 0.8458, 0.3241, 0.9188], ["O", 0.372, 0.1407, 0.697], ["O", 0.5969, 0.4801, 0.9128], ["Ga", 0.6743, 0.6216, 0.675], ["O", 0.8605, 0.0914, 0.8061], ["O", 0.1891, 0.8226, 0.7029], ["O", 0.1915, 0.3407, 0.6496], ["O", 0.3524, 0.1956, 0.9625], ["Ti", 0.3695, 0.9335, 0.772], ["Ga", 0.2197, 0.5879, 0.7406], ["O", 0.3709, 0.5181, 0.8704], ["Ti", 0.5132, 0.8538, 0.9385], ["O", 0.0102, 0.8984, 0.8391], ["Ti", 0.5381, 0.6592, 0.8375], ["Ti", 0.7087, 0.1115, 0.7874], ["O", 0.21, 0.582, 0.6986], ["O", 0.9353, 0.8637, 0.7755], ["O", 0.6895, 0.6586, 0.8619], ["O", 0.6612, 0.8488, 0.9641], ["Ti", 0.8969, 0.4647, 0.7935], ["O", 0.5095, 0.4883, 0.9653], ["Ti", 0.5173, 0.351, 0.9416], ["Ga", 0.8493, 0.0077, 0.9346], ["O", 0.1494, 0.3403, 0.9634], ["Ti", 0.3251, 0.5333, 0.675], ["O", 0.3221, 0.7636, 0.7591], ["Ga", 0.8433, 0.728, 0.8328], ["Ga", 0.164, 0.6804, 0.9385], ["O", 0.8302, 0.8321, 0.9166], ["Ti", 0.3379, 0.6465, 0.8879], ["Ti", 0.9665, 0.1847, 0.7256], ["O", 0.0123, 0.0174, 0.6488], ["O", 0.3418, 0.7065, 0.9638], ["O", 0.5156, 0.9569, 0.8066], ["O", 0.5146, 0.7142, 0.9127], ["O", 0.3178, 0.1651, 0.6467], ["O", 0.0654, 0.408, 0.8086], ["O", 0.4763, 0.9476, 0.7063], ["O", 0.3306, 0.6578, 0.6468], ["O", 0.175, 0.8203, 0.6491], ["Ti", 0.6392, 0.0577, 0.7244], ["O", 0.8216, 0.2125, 0.7516], ["O", 0.3103, 0.363, 0.6987], ["Ti", 0.7402, 0.8057, 0.7695], ["O", 0.4911, 0.6418, 0.6985], ["O", 0.8371, 0.1755, 0.9641], ["O", 0.5222, 0.0095, 0.9642], ["O", 0.419, 0.9961, 0.8619], ["O", 0.6966, 0.2467, 0.7045], ["Ti", 0.1135, 0.9425, 0.7927], ["O", 0.5998, 0.4611, 0.702], ["O", 0.3785, 0.5439, 0.8144], ["O", 0.2302, 0.0743, 0.8843], ["O", 0.8415, 0.1792, 0.6499], ["O", 0.7897, 0.0365, 0.707], ["O", 0.8409, 0.6667, 0.9647], ["O", 0.0505, 0.1004, 0.701], ["O", 0.0711, 0.2201, 0.7607], ["O", 0.9095, 0.5283, 0.6987], ["O", 0.0058, 0.5009, 0.6489], ["Ga", 0.0884, 0.6575, 0.6793], ["O", 0.6837, 0.9345, 0.7602], ["Ti", 0.3593, 0.0234, 0.8966], ["Ti", 0.8499, 0.9486, 0.6771], ["Ti", 0.3358, 0.9578, 0.6817], ["O", 0.6307, 0.6355, 0.7524], ["O", 0.1641, 0.1224, 0.8084], ["O", 0.9797, 0.9803, 0.9627], ["O", 0.5034, 0.7908, 0.8542], ["Ga", 0.8556, 0.337, 0.6711], ["Ga", 0.6598, 0.6675, 0.9026], ["O", 0.9784, 0.3315, 0.7048], ["O", 0.5153, 0.1764, 0.9161], ["O", 0.2416, 0.8699, 0.8099]]}, "structure_after_r2scan": {"lattice_angstrom": [[9.228, 5.328, 0.0], [-9.228, 5.328, 0.0], [0.0, 0.0, 44.783]], "sites_fractional": [["Si", 0.0019, 0.5002, 0.6112], ["Si", 0.1675, 0.8308, 0.6124], ["Si", 0.0014, 0.0007, 0.6114], ["Si", 0.1679, 0.3333, 0.611], ["Si", 0.3341, 0.6659, 0.6108], ["Si", 0.3316, 0.1674, 0.6105], ["Si", 0.5019, 0.5045, 0.612], ["Si", 0.6721, 0.837, 0.6123], ["Si", 0.4951, 0.9995, 0.6133], ["Si", 0.6667, 0.3309, 0.6127], ["Si", 0.8309, 0.6624, 0.6122], ["Si", 0.8337, 0.1672, 0.6127], ["C", 0.1673, 0.666, 0.5975], ["C", 0.3308, 0.9998, 0.5978], ["C", 0.1659, 0.167, 0.597], ["C", 0.3341, 0.4993, 0.5974], ["C", 0.5019, 0.8349, 0.5991], ["C", 0.502, 0.3354, 0.5989], ["C", 0.6679, 0.6684, 0.5978], ["C", 0.8357, 0.0027, 0.5978], ["C", 0.6651, 0.1646, 0.5987], ["C", 0.8332, 0.4972, 0.5981], ["C", 0.9996, 0.8313, 0.599], ["C", 0.001, 0.3333, 0.5981], ["Si", 0.1665, 0.6664, 0.5556], ["Si", 0.3326, 0.9997, 0.5558], ["Si", 0.1661, 0.1665, 0.5553], ["Si", 0.3335, 0.4997, 0.5555], ["Si", 0.5007, 0.834, 0.5563], ["Si", 0.5009, 0.3339, 0.5561], ["Si", 0.6668, 0.6671, 0.5559], ["Si", 0.8336, 0.0006, 0.5558], ["Si", 0.6661, 0.166, 0.5563], ["Si", 0.833, 0.4991, 0.5559], ["Si", 0.9999, 0.8328, 0.5563], ["Si", 0.0001, 0.3331, 0.5558], ["C", 0.1667, 0.5, 0.5418], ["C", 0.3333, 0.8333, 0.5418], ["C", 0.1667, 1.0, 0.5418], ["C", 0.3333, 0.3333, 0.5418], ["C", 0.5, 0.6667, 0.5418], ["C", 0.5, 0.1667, 0.5418], ["C", 0.6667, 0.5, 0.5418], ["C", 0.8333, 0.8333, 0.5418], ["C", 0.6667, 1.0, 0.5418], ["C", 0.8333, 0.3333, 0.5418], ["C", 0.0, 0.6667, 0.5418], ["C", 0.0, 0.1667, 0.5418], ["Si", 0.1667, 0.5, 0.4995], ["Si", 0.3333, 0.8333, 0.4995], ["Si", 0.1667, 1.0, 0.4995], ["Si", 0.3333, 0.3333, 0.4995], ["Si", 0.5, 0.6667, 0.4995], ["Si", 0.5, 0.1667, 0.4995], ["Si", 0.6667, 0.5, 0.4995], ["Si", 0.8333, 0.8333, 0.4995], ["Si", 0.6667, 1.0, 0.4995], ["Si", 0.8333, 0.3333, 0.4995], ["Si", 0.0, 0.6667, 0.4995], ["Si", 0.0, 0.1667, 0.4995], ["C", 0.1667, 0.6667, 0.4854], ["C", 0.3333, 0.0, 0.4854], ["C", 0.1667, 0.1667, 0.4854], ["C", 0.3333, 0.5, 0.4854], ["C", 0.5, 0.8333, 0.4854], ["C", 0.5, 0.3333, 0.4854], ["C", 0.6667, 0.6667, 0.4854], ["C", 0.8333, 0.0, 0.4854], ["C", 0.6667, 0.1667, 0.4854], ["C", 0.8333, 0.5, 0.4854], ["C", 0.0, 0.8333, 0.4854], ["C", 0.0, 0.3333, 0.4854], ["Si", 0.1667, 0.6667, 0.4432], ["Si", 0.3333, 0.0, 0.4432], ["Si", 0.1667, 0.1667, 0.4432], ["Si", 0.3333, 0.5, 0.4432], ["Si", 0.5, 0.8333, 0.4432], ["Si", 0.5, 0.3333, 0.4432], ["Si", 0.6667, 0.6667, 0.4432], ["Si", 0.8333, 0.0, 0.4432], ["Si", 0.6667, 0.1667, 0.4432], ["Si", 0.8333, 0.5, 0.4432], ["Si", 0.0, 0.8333, 0.4432], ["Si", 0.0, 0.3333, 0.4432], ["C", 1.0, 0.5, 0.4293], ["C", 0.1667, 0.8333, 0.4293], ["C", 0.0, 0.0, 0.4293], ["C", 0.1667, 0.3333, 0.4293], ["C", 0.3333, 0.6667, 0.4293], ["C", 0.3333, 0.1667, 0.4293], ["C", 0.5, 0.5, 0.4293], ["C", 0.6667, 0.8333, 0.4293], ["C", 0.5, 1.0, 0.4293], ["C", 0.6667, 0.3333, 0.4293], ["C", 0.8333, 0.6667, 0.4293], ["C", 0.8333, 0.1667, 0.4293], ["Si", 1.0, 0.5, 0.387], ["Si", 0.1667, 0.8333, 0.387], ["Si", 0.0, 0.0, 0.387], ["Si", 0.1667, 0.3333, 0.387], ["Si", 0.3333, 0.6667, 0.387], ["Si", 0.3333, 0.1667, 0.387], ["Si", 0.5, 0.5, 0.387], ["Si", 0.6667, 0.8333, 0.387], ["Si", 0.5, 1.0, 0.387], ["Si", 0.6667, 0.3333, 0.387], ["Si", 0.8333, 0.6667, 0.387], ["Si", 0.8333, 0.1667, 0.387], ["C", 0.1667, 0.6667, 0.373], ["C", 0.3333, 0.0, 0.373], ["C", 0.1667, 0.1667, 0.373], ["C", 0.3333, 0.5, 0.373], ["C", 0.5, 0.8333, 0.373], ["C", 0.5, 0.3333, 0.373], ["C", 0.6667, 0.6667, 0.373], ["C", 0.8333, 0.0, 0.373], ["C", 0.6667, 0.1667, 0.373], ["C", 0.8333, 0.5, 0.373], ["C", 0.0, 0.8333, 0.373], ["C", 0.0, 0.3333, 0.373], ["H", 0.1667, 0.6667, 0.3491], ["H", 0.3333, 0.0, 0.3491], ["H", 0.1667, 0.1667, 0.3491], ["H", 0.3333, 0.5, 0.3491], ["H", 0.5, 0.8333, 0.3491], ["H", 0.5, 0.3333, 0.3491], ["H", 0.6667, 0.6667, 0.3491], ["H", 0.8333, 0.0, 0.3491], ["H", 0.6667, 0.1667, 0.3491], ["H", 0.8333, 0.5, 0.3491], ["H", 0.0, 0.8333, 0.3491], ["H", 0.0, 0.3333, 0.3491], ["Si", 0.0026, 0.5002, 0.9996], ["Si", 0.1641, 0.8327, 0.0003], ["Si", 0.9967, 0.9966, 0.9993], ["Si", 0.163, 0.3325, 0.9992], ["Si", 0.333, 0.6701, 0.0002], ["Si", 0.3329, 0.1686, 0.9986], ["Si", 0.4995, 0.4979, 0.0008], ["Si", 0.666, 0.8345, 0.0004], ["Si", 0.5008, 0.9999, 0.0004], ["Si", 0.6652, 0.331, 0.0011], ["Si", 0.8322, 0.6639, 0.0008], ["Si", 0.8337, 0.1683, 0.0009], ["C", 0.1662, 0.6675, 0.0143], ["C", 0.3328, 0.0006, 0.0127], ["C", 0.1646, 0.1652, 0.0126], ["C", 0.3321, 0.5005, 0.0128], ["C", 0.5, 0.8334, 0.0145], ["C", 0.4994, 0.3319, 0.0148], ["C", 0.6663, 0.6671, 0.0137], ["C", 0.8333, 0.0006, 0.0138], ["C", 0.6664, 0.166, 0.0144], ["C", 0.8334, 0.4978, 0.0136], ["C", 0.9984, 0.8326, 0.0143], ["C", 0.9991, 0.3336, 0.0145], ["Si", 0.1665, 0.6666, 0.0562], ["Si", 0.3332, 0.0003, 0.0557], ["Si", 0.1662, 0.1662, 0.0555], ["Si", 0.3328, 0.5, 0.0557], ["Si", 0.4999, 0.8332, 0.0564], ["Si", 0.4996, 0.3326, 0.0564], ["Si", 0.6666, 0.6668, 0.0562], ["Si", 0.8336, 0.0002, 0.0562], ["Si", 0.6666, 0.1665, 0.0565], ["Si", 0.8335, 0.4994, 0.0561], ["Si", 0.9998, 0.8334, 0.0563], ["Si", 0.9998, 0.3334, 0.0563], ["C", 0.1667, 0.5, 0.0702], ["C", 0.3333, 0.8333, 0.0702], ["C", 0.1667, 1.0, 0.0702], ["C", 0.3333, 0.3333, 0.0702], ["C", 0.5, 0.6667, 0.0702], ["C", 0.5, 0.1667, 0.0702], ["C", 0.6667, 0.5, 0.0702], ["C", 0.8333, 0.8333, 0.0702], ["C", 0.6667, 1.0, 0.0702], ["C", 0.8333, 0.3333, 0.0702], ["C", 0.0, 0.6667, 0.0702], ["C", 0.0, 0.1667, 0.0702], ["Si", 0.1667, 0.5, 0.1124], ["Si", 0.3333, 0.8333, 0.1124], ["Si", 0.1667, 1.0, 0.1124], ["Si", 0.3333, 0.3333, 0.1124], ["Si", 0.5, 0.6667, 0.1124], ["Si", 0.5, 0.1667, 0.1124], ["Si", 0.6667, 0.5, 0.1124], ["Si", 0.8333, 0.8333, 0.1124], ["Si", 0.6667, 1.0, 0.1124], ["Si", 0.8333, 0.3333, 0.1124], ["Si", 0.0, 0.6667, 0.1124], ["Si", 0.0, 0.1667, 0.1124], ["C", 0.1667, 0.6667, 0.1265], ["C", 0.3333, 0.0, 0.1265], ["C", 0.1667, 0.1667, 0.1265], ["C", 0.3333, 0.5, 0.1265], ["C", 0.5, 0.8333, 0.1265], ["C", 0.5, 0.3333, 0.1265], ["C", 0.6667, 0.6667, 0.1265], ["C", 0.8333, 0.0, 0.1265], ["C", 0.6667, 0.1667, 0.1265], ["C", 0.8333, 0.5, 0.1265], ["C", 0.0, 0.8333, 0.1265], ["C", 0.0, 0.3333, 0.1265], ["Si", 0.1667, 0.6667, 0.1687], ["Si", 0.3333, 0.0, 0.1687], ["Si", 0.1667, 0.1667, 0.1687], ["Si", 0.3333, 0.5, 0.1687], ["Si", 0.5, 0.8333, 0.1687], ["Si", 0.5, 0.3333, 0.1687], ["Si", 0.6667, 0.6667, 0.1687], ["Si", 0.8333, 0.0, 0.1687], ["Si", 0.6667, 0.1667, 0.1687], ["Si", 0.8333, 0.5, 0.1687], ["Si", 0.0, 0.8333, 0.1687], ["Si", 0.0, 0.3333, 0.1687], ["C", 1.0, 0.5, 0.1826], ["C", 0.1667, 0.8333, 0.1826], ["C", 0.0, 0.0, 0.1826], ["C", 0.1667, 0.3333, 0.1826], ["C", 0.3333, 0.6667, 0.1826], ["C", 0.3333, 0.1667, 0.1826], ["C", 0.5, 0.5, 0.1826], ["C", 0.6667, 0.8333, 0.1826], ["C", 0.5, 1.0, 0.1826], ["C", 0.6667, 0.3333, 0.1826], ["C", 0.8333, 0.6667, 0.1826], ["C", 0.8333, 0.1667, 0.1826], ["Si", 1.0, 0.5, 0.2249], ["Si", 0.1667, 0.8333, 0.2249], ["Si", 0.0, 0.0, 0.2249], ["Si", 0.1667, 0.3333, 0.2249], ["Si", 0.3333, 0.6667, 0.2249], ["Si", 0.3333, 0.1667, 0.2249], ["Si", 0.5, 0.5, 0.2249], ["Si", 0.6667, 0.8333, 0.2249], ["Si", 0.5, 1.0, 0.2249], ["Si", 0.6667, 0.3333, 0.2249], ["Si", 0.8333, 0.6667, 0.2249], ["Si", 0.8333, 0.1667, 0.2249], ["C", 0.1667, 0.6667, 0.239], ["C", 0.3333, 0.0, 0.239], ["C", 0.1667, 0.1667, 0.239], ["C", 0.3333, 0.5, 0.239], ["C", 0.5, 0.8333, 0.239], ["C", 0.5, 0.3333, 0.239], ["C", 0.6667, 0.6667, 0.239], ["C", 0.8333, 0.0, 0.239], ["C", 0.6667, 0.1667, 0.239], ["C", 0.8333, 0.5, 0.239], ["C", 0.0, 0.8333, 0.239], ["C", 0.0, 0.3333, 0.239], ["H", 0.1667, 0.6667, 0.2629], ["H", 0.3333, 0.0, 0.2629], ["H", 0.1667, 0.1667, 0.2629], ["H", 0.3333, 0.5, 0.2629], ["H", 0.5, 0.8333, 0.2629], ["H", 0.5, 0.3333, 0.2629], ["H", 0.6667, 0.6667, 0.2629], ["H", 0.8333, 0.0, 0.2629], ["H", 0.6667, 0.1667, 0.2629], ["H", 0.8333, 0.5, 0.2629], ["H", 0.0, 0.8333, 0.2629], ["H", 0.0, 0.3333, 0.2629], ["O", 0.7928, 0.7672, 0.6961], ["Ti", 0.6833, 0.1795, 0.9343], ["O", 0.7659, 0.4191, 0.7627], ["O", 0.6547, 0.3172, 0.9636], ["O", 0.2224, 0.6226, 0.8539], ["O", 0.7001, 0.8505, 0.6485], ["Ti", 0.3664, 0.8318, 0.8356], ["O", 0.1223, 0.239, 0.8467], ["O", 0.9792, 0.1605, 0.9173], ["O", 0.3139, 0.4703, 0.7487], ["Ga", 0.1182, 0.0595, 0.852], ["O", 0.8205, 0.645, 0.6481], ["O", 0.5021, 0.5205, 0.6488], ["Ti", 0.1945, 0.1902, 0.6734], ["O", 0.6689, 0.0018, 0.9194], ["O", 0.341, 0.8247, 0.9137], ["O", 0.0329, 0.7095, 0.9155], ["O", 0.1678, 0.5164, 0.9144], ["O", 0.4717, 0.0001, 0.6491], ["Ti", 0.4636, 0.4915, 0.7271], ["Ti", 0.0334, 0.1868, 0.8015], ["O", 0.7474, 0.2449, 0.8063], ["Ti", 0.0184, 0.3259, 0.934], ["Ti", 0.1997, 0.44, 0.8379], ["Ga", 0.5444, 0.2593, 0.684], ["O", 0.6731, 0.3263, 0.6503], ["O", 0.8746, 0.5645, 0.8179], ["Ti", 0.8521, 0.3815, 0.732], ["O", 0.0202, 0.5028, 0.9631], ["O", 0.1473, 0.8218, 0.9636], ["O", 0.2237, 0.9581, 0.764], ["O", 0.678, 0.706, 0.8113], ["O", 0.5345, 0.0491, 0.7587], ["Ti", 0.966, 0.7927, 0.9392], ["O", 0.0184, 0.4775, 0.7569], ["O", 0.8379, 0.312, 0.9175], ["O", 0.3685, 0.1084, 0.6963], ["O", 0.5828, 0.4601, 0.9119], ["Ga", 0.6711, 0.5971, 0.6746], ["O", 0.8484, 0.0614, 0.8067], ["O", 0.1768, 0.7988, 0.7028], ["O", 0.1812, 0.3355, 0.6486], ["O", 0.3452, 0.1861, 0.9622], ["Ti", 0.3545, 0.899, 0.7731], ["Ga", 0.2047, 0.5543, 0.7406], ["O", 0.3598, 0.4926, 0.8718], ["Ti", 0.506, 0.8444, 0.9385], ["O", 0.9942, 0.8656, 0.8397], ["Ti", 0.5223, 0.6271, 0.8391], ["Ti", 0.6941, 0.0743, 0.7873], ["O", 0.1977, 0.5577, 0.6985], ["O", 0.9223, 0.8257, 0.7764], ["O", 0.677, 0.6344, 0.8636], ["O", 0.6634, 0.846, 0.9635], ["Ti", 0.8805, 0.4306, 0.7942], ["O", 0.5069, 0.4849, 0.9647], ["Ti", 0.5093, 0.3408, 0.9426], ["Ga", 0.837, 0.9889, 0.9357], ["O", 0.1454, 0.3308, 0.9632], ["Ti", 0.3207, 0.523, 0.6747], ["O", 0.3061, 0.7325, 0.7582], ["Ga", 0.8272, 0.6937, 0.8346], ["Ga", 0.1564, 0.6661, 0.9394], ["O", 0.8248, 0.8188, 0.9162], ["Ti", 0.3278, 0.6226, 0.8893], ["Ti", 0.9543, 0.1579, 0.7264], ["O", 0.0115, 0.0152, 0.6482], ["O", 0.337, 0.6973, 0.9635], ["O", 0.5003, 0.9223, 0.8067], ["O", 0.5079, 0.6999, 0.913], ["O", 0.3216, 0.1768, 0.6469], ["O", 0.0515, 0.3788, 0.8103], ["O", 0.4718, 0.9116, 0.704], ["O", 0.3285, 0.6521, 0.6472], ["O", 0.1731, 0.8156, 0.6489], ["Ti", 0.6261, 0.0327, 0.7231], ["O", 0.8039, 0.1823, 0.7515], ["O", 0.301, 0.3453, 0.6967], ["Ti", 0.7272, 0.7703, 0.7708], ["O", 0.4806, 0.6222, 0.6999], ["O", 0.8341, 0.1728, 0.9637], ["O", 0.5171, 0.001, 0.9637], ["O", 0.4122, 0.9792, 0.8611], ["O", 0.6835, 0.2201, 0.7035], ["Ti", 0.0977, 0.9055, 0.7942], ["O", 0.586, 0.4349, 0.7004], ["O", 0.3624, 0.5129, 0.8156], ["O", 0.2163, 0.0442, 0.8847], ["O", 0.8394, 0.1759, 0.6491], ["O", 0.7785, 0.0121, 0.7069], ["O", 0.837, 0.6581, 0.9641], ["O", 0.0387, 0.0815, 0.7008], ["O", 0.0566, 0.1914, 0.7621], ["O", 0.8957, 0.4984, 0.6985], ["O", 0.0024, 0.4942, 0.6485], ["Ga", 0.0764, 0.6388, 0.6796], ["O", 0.6784, 0.9041, 0.7613], ["Ti", 0.3551, 0.0062, 0.8966], ["Ti", 0.8445, 0.9289, 0.6774], ["Ti", 0.3313, 0.9318, 0.6816], ["O", 0.621, 0.6062, 0.7516], ["O", 0.1493, 0.0882, 0.8092], ["O", 0.9763, 0.9716, 0.9624], ["O", 0.4919, 0.7637, 0.8544], ["Ga", 0.849, 0.3272, 0.6709], ["Ga", 0.6526, 0.6514, 0.9044], ["O", 0.9672, 0.3059, 0.706], ["O", 0.5095, 0.1621, 0.9152], ["O", 0.2255, 0.8322, 0.811]]}, "definitions": "The barrier for holes is the channel's valence edge less the insulator's, and that for electrons is the insulator's conduction edge less the channel's. By our own rule, the glass's valence edge passes over one filled level for every 20 anions, which in oxides usually puts it 0.2 to 0.7 eV under the highest, and with nitrogen can put it further. Its conduction edge passes over up to as many empty levels that are spread over fewer than ten atoms.", "run_times": ["r²SCAN and HSE06 on the channel's crystal (8 atoms): 8 s on 16 vCPUs (Intel Xeon).", "melt, quench and vibrations of the glass with PET-MAD, 6 runs (114 atoms): 1,503 to 3,183 s each on 4 vCPUs (AMD EPYC, Intel Xeon).", "r²SCAN relaxation of the glass in the DFT code, 6 runs (114 atoms): 190 to 636 s each on 16 vCPUs (AMD EPYC).", "levels of the glass in the DFT code, once with HSE06 and twice with dielectric-dependent PBE0, 6 runs (114 atoms): 344 to 808 s each on 16 vCPUs (AMD EPYC).", "melt and quench of the insulator on the channel with PET-MAD, 10 runs (277 atoms): 732 to 2,500 s each on 16 vCPUs (AMD EPYC, Intel Xeon).", "r²SCAN relaxation of the stack in the DFT code, 10 runs (373 atoms): 135 to 520 s each on 16 vCPUs (AMD EPYC, Intel Xeon)."]}